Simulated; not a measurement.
{"formula": "Y3Mg3Pd2Pt", "space_group": "P-62m", "property": "orbital make-up of the electronic states", "method": {"name": "r²SCAN, with Löwdin's projections of the states", "program": "our DFT code", "known_error": "In our tests on 61 crystals, our DFT code and VASP agreed within 0.05 eV on a centre and 1 point on a share nine times in ten, but another choice of orbitals often changes a share by 10 to 60% of itself, and typically moves a centre by 0.1 eV, or by 0.3 for an early metal's d and 0.7 for a metal's p."}, "notes": ["Our DFT code projects the states on free atoms' orbitals, made orthogonal by Löwdin's method, and our own script averages over energy, so counts and shares are approximate.", "A shell's centre is the mean energy of the middle 80% of its filled states, over all its element's atoms, and its marks are the means around their 10% and 90% points. Its count includes its share of the bonds, so a formally empty shell has one too.", "Energies are from the Fermi level, and states are counted down to −12 eV, or −17 for Y 4d. A shell may have gaps between its marks, so its centre is a mean and needn't be a level. Weight in a distant band can pull a mark far out, and the centre too.", "Densities of states are of both spins, and are converged to about 5%, except beside narrow peaks and in dips. Those at the Fermi level are averaged over about 0.1 eV, so beside a steep edge they take in its tail.", "The rest of the states lies in shells that aren't named, such as most elements' outer s, or in no orbital, as between the atoms. Most metals' empty p shells aren't projected on, so their neighbours' counts and shares take in part of that weight.", "The d shell of Y is wide enough to take in part of the neighbours' states, so its weight in the filled states and at the Fermi level can be too high.", "These states are calculated without spin–orbit coupling, which would split Pt 5d."], "values": {"filled_shells": {"Y 4d": {"electrons_per_atom": 2.1, "centre_eV": -2.16, "lower_mark_eV": -4.2, "upper_mark_eV": -0.2}, "Pd 4d": {"electrons_per_atom": 9.4, "centre_eV": -3.46, "lower_mark_eV": -4.0, "upper_mark_eV": -2.9}, "Pt 5d": {"electrons_per_atom": 9.3, "centre_eV": -3.56, "lower_mark_eV": -4.3, "upper_mark_eV": -2.8}}, "states_at_the_fermi_level_per_eV_per_atom": 0.76, "mean_states_per_eV_per_atom_in_ranges_from_the_fermi_level": {"−1.5 to 0 eV": 0.44, "−0.3 to 0 eV": 0.62, "0 to 0.3 eV": 0.78, "0 to 1.5 eV": 0.68}, "shares_at_the_fermi_level_percent": {"Y 4d": 55, "Pd 4d": 4, "Pt 5d": 3, "the rest": 39}, "states_at_the_fermi_level_per_eV_per_atom_of_its_element": {"Y 4d": 1.25, "Pd 4d": 0.13, "Pt 5d": 0.18}}, "structure": {"cell": {"a": 7.381, "c": 4.111}, "sites": [["Y", "3f", 0.4078, 0, 0], ["Mg", "3g", 0.7569, 0, 0.5], ["Pd", "2d", "1/3", "2/3", 0.5], ["Pt", "1a", 0, 0, 0]], "relaxed_in": "r²SCAN", "starting_structure": "a calculated one from the Open Quantum Materials Database"}, "ground_state": {"method": "r²SCAN", "program": "our DFT code", "energy_above_hull_meV_per_atom": 5, "magnetic_order": "none"}, "notes_on_the_results": {"notes": ["Within 1.5 eV of the Fermi level the density of states, per eV and atom and averaged over about 0.1 eV, is highest (0.88) at +0.65 eV. It stays above half of that from −0.58 to +1.38 eV. Within 1.5 eV of the Fermi level it is lowest (0.27) at −0.90 eV."]}, "run_times": {"this_property": ["Our DFT code, r²SCAN single point with density of states (9 atoms, 324 k-points, 1,936-point k-mesh for the density of states): 22 s on 16 vCPUs (AMD EPYC)."]}}